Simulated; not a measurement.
{"formula": "Ba2CrUS6", "space_group": "C2/m", "property": "refractive index and optical absorption", "method": {"name": "r²SCAN by independent particles, moved to HSE06's gap, without excitons, local fields, phonons or spin–orbit coupling", "program": "dft", "known_error": "We have no test on magnets, and in our tests on 54 other crystals with direct gaps over 1.2 eV, it missed the refractive index measured below the gap by 3% on average."}, "notes": ["In a magnet one shift for all transitions is crude, and those within an ion's own shell, which colour many such crystals, are missing. With uranium, spin–orbit coupling could lower the edge by anything from almost nothing to about 1.2 eV, and no value from this spectrum is corrected for that. If p, d or f levels of uranium form a band edge, spin–orbit coupling mixes them, which can brighten a weak or forbidden transition, though not one that parity forbids, and can shrink the spread between polarisations. r²SCAN misplaces the f levels of uranium, so the transitions from or to them are unreliable.", "Spin–orbit coupling, which is left out, splits a partly filled f shell, and may change the gap and this spectrum markedly.", "HSE06 can open a false gap in a magnetic chalcogenide, pnictide or intermetallic compound of V, Cr, Fe, Co or Ni that is really a metal, or make a real gap far too wide: in one of our tests three times the measured one.", "The onsets share the error of HSE06's gap. We have no test on such magnets, and in our tests on four magnetic dioxides of actinides HSE06 missed the measured gap by 0.3 eV on average.", "The remaining notes are on the crystal's structure and ground state.", "A partly filled 5f shell has several states in r²SCAN, and a calculation can end in one that is up to 0.1 eV per atom above the lowest, with another gap and another ranking of the magnetic orders.", "The ground state's moments on uranium are the spins alone, without the orbital moments that spin–orbit coupling brings. The real moments on uranium, and their order, may be quite different, or they may vanish.", "r²SCAN puts the filled 5f levels of uranium too high and the empty ones too low, so the real gap may be much wider than r²SCAN's.", "r²SCAN can choose the wrong magnetic order, or give one to a crystal that really has none."], "caution": "Some of these results are doubtful; see the notes after them.", "values": {"refractive_index_at_long_wavelengths": 2.77, "electronic_permittivity": 7.67, "refractive_index_at_589_nm": 3.47, "refractive_index_at_589_nm_by_polarisation": {"at 58° from c": 3.41, "along b": 3.49, "at 22° from a": 3.52}, "birefringence_at_long_wavelengths": 0.029, "birefringence_at_589_nm": 0.105, "abbe_number": null, "onset_of_direct_absorption_at_1_per_μm_eV": 2.05, "onset_above_band_gap_eV": 0.37, "onset_of_direct_absorption_at_10_per_μm_eV": 2.28, "direct_absorption_at_589_nm_per_μm": 3.3, "efficiency_of_an_ideal_solar_cell_0.5_μm_thick_by_direct_absorption_percent": 17.8}, "structure": {"cell": {"a": 12.103, "b": 6.956, "c": 7.084, "beta": 125.58}, "sites": [["Ba", "4i", 0.2522, 0, 0.7552], ["Cr", "2a", 0, 0, 0], ["U", "2d", 0, 0.5, 0.5], ["S", "4i", 0.2406, 0, 0.2958], ["S", "8j", 0.0289, 0.2412, 0.7881]], "relaxed_in": "r²SCAN", "starting_structure": "a calculated one from the Alexandria database"}, "ground_state": {"method": "r²SCAN", "program": "dft", "energy_above_hull_meV_per_atom": 0, "magnetic_order": "antiferromagnetic"}, "notes_on_the_results": {"notes": ["Every transition is moved up by 0.66 eV, which makes the least direct gap 1.68 eV, as in HSE06. That is also its band gap.", "The transition across r²SCAN's least direct gap is forbidden or nearly so: its Kane energy 2|p|²/m is under 0.01 eV. The first transition at that point whose mean Kane energy is 1 eV or more lies 1.59 eV higher.", "Direct absorption that is under 1 per μm, but can still matter in a thick piece, begins at the least direct gap of 1.68 eV.", "Some polarisation reaches 1 per μm at 2.04 eV, and at 2.13 eV all of them do, a spread of 0.09 eV. The first polarisation lies at 23° from a and the last at 51° from c, 83° apart.", "Up to 9 eV, the mean ε₂, smoothed by 0.1 eV, has peaks of 7.5 at 3.1 eV, 6.9 at 4.9 eV and 7.8 at 5.7 eV.", "Light of 589 nm lies above the direct gap, so the index there is the real part of a complex one, which we haven't tested and which can change fast with the wavelength. The mean index rises by 0.3523 from 656 to 486 nm, for an Abbe number of 7.0, which doesn't count, since the crystal absorbs at or near those wavelengths.", "Sunlight (AM1.5G) offers 23.1 mA/cm² above the band gap of 1.68 eV, of which a film 500 nm thick on a mirror, with no reflection at its front, absorbs 14.1. With only the radiative loss of a perfect absorber with that gap, a film's efficiency would be 17.8%."]}, "run_times": {"this_property": ["HSE06 single point with band energies, 2 runs (20 atoms, 18 k-points, bands at 9 k-points, spin-polarised): 11 to 15 min each on 16 vCPUs.", "PBEsol+U single point, 2 runs (20 atoms, 8 k-points, spin-polarised): 40 to 53 s each on 4 vCPUs (Intel Xeon).", "PBEsol+U search for the lowest filling of the orbitals (20 atoms, 8 k-points, spin-polarised, light settings): 66 s on 4 vCPUs (Intel Xeon).", "r²SCAN single point with independent-particle optics, 2 runs (20 atoms, 90 k-points, spin-polarised): 68 s (1 k-point for the optics, 84 empty bands) and 37 min (143 empty bands, k·p interpolation between the k-points) on 16 vCPUs (Intel Xeon).", "Together these used 17 vCPU-hours."]}}